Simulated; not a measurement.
{"formula": "RhSbS4", "space_group": "C2/m", "property": "Bader charges", "method": {"name": "r²SCAN+rVV10, with Bader's analysis of the density", "program": "our DFT code", "known_error": "In our tests on over 100 crystals, our DFT code's and VASP's mean charges of an element differed by 0.01 e in the median, and by about 0.3 e at most, in perchlorates, where our DFT code's match a calculation with all the electrons."}, "notes": ["Sites are numbered by element in the order of the structure's list, and are given only where an element's atoms differ by 0.05 e or more.", "A Bader charge is not an oxidation state: in a salt it's usually smaller, and in an alloy it also counts how the atoms share the space.", "Our own script averages the atoms' charges, and gives any maximum of the density on a bond between two like atoms of a non-metal or metalloid to those atoms.", "The values leave out spin–orbit coupling.", "The remaining notes are on the crystal's structure and ground state.", "The gap in r²SCAN+rVV10 is typically 20 to 30% too narrow, by our tests."], "structure": {"cell": {"a": 11.545, "b": 3.573, "c": 6.148, "beta": 100.78}, "sites": [["Rh", "2a", 0, 0, 0], ["Sb", "2d", 0, 0.5, 0.5], ["S", "4i", 0.1236, 0, 0.3546], ["S", "4i", 0.3873, 0, 0.1127]], "relaxed_in": "r²SCAN+rVV10", "starting_structure": "a calculated one from the Alexandria database"}, "values": {"mean_charges_e": {"Rh": 0.64, "Sb": 1.65, "S": -0.57}, "charges_of_unlike_sites_e": {"S1": -0.64, "S2": -0.5}, "mean_basin_volumes_Å3": {"Rh": 13.8, "Sb": 15.2, "S": 23.9}}, "ground_state": {"method": "r²SCAN+rVV10", "program": "our DFT code", "energy_above_hull_meV_per_atom": 0, "magnetic_order": "none"}, "run_times": {"this_property": ["Our DFT code, r²SCAN+rVV10 single point with Bader charges (6 atoms, 324 k-points): 18 s on 4 vCPUs (Intel Xeon)."]}}